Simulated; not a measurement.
{"formula": "CoCO3", "space_group": "R-3c", "property": "Bader charges", "method": {"name": "r²SCAN+U (U = 2.3 eV on Co), with Bader's analysis of the density", "program": "our DFT code", "known_error": "In our tests on over 100 crystals, our DFT code's and VASP's mean charges of an element differed by 0.01 e in the median, and by about 0.3 e at most, in perchlorates, where our DFT code's match a calculation with all the electrons."}, "notes": ["A Bader charge is not an oxidation state: in a salt it's usually smaller, and in an alloy it also counts how the atoms share the space.", "Our own script averages the atoms' charges, and gives any maximum of the density on a bond between two like atoms of a non-metal or metalloid to those atoms.", "The remaining notes are on the crystal's structure and ground state.", "In our tests on oxides, the gap in r²SCAN with a U missed measured ones by 0.5 eV on average, and was about as often too wide as too narrow.", "r²SCAN+U can choose the wrong magnetic order, or give one to a crystal that really has none."], "values": {"mean_charges_e": {"Co": 1.49, "C": 2.38, "O": -1.29}, "mean_basin_volumes_Å3": {"Co": 9.2, "C": 2.8, "O": 11.6}}, "structure": {"cell": {"a": 4.673, "c": 14.861}, "sites": [["Co", "6b", 0, 0, 0], ["C", "6a", 0, 0, 0.25], ["O", "18e", 0.275, 0, 0.25]], "relaxed_in": "r²SCAN+U (U = 2.3 eV on Co)", "starting_structure": "a measured one from the Crystallography Open Database"}, "ground_state": {"method": "r²SCAN+U", "program": "our DFT code", "energy_above_hull_meV_per_atom": 0, "magnetic_order": "antiferromagnetic"}, "run_times": {"this_property": ["Our DFT code, r²SCAN+U single point with Bader charges (10 atoms, 448 k-points, spin-polarised): 21 s on 4 vCPUs (AMD EPYC)."]}}